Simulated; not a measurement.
{"formula": "Fe7C3", "space_group": "Pnma", "property": "relaxed structure and ground state", "method": {"name": "BLYP", "program": "dft", "in_general": "The crystal is relaxed with density functional theory in a plane-wave PAW code, using BLYP, a GGA functional, with spin. DFT starts from a learned potential's guess (PET-MAD or PET-OMat) where that lies near the starting structure, and from the starting structure too where the guess goes far. A few collinear magnetic orders are tried wherever a moment survives, and the relaxation keeps the starting symmetry unless such an order lowers it. All this is at 0 K, for perfectly ordered crystals, without zero-point energy, spin–orbit coupling, a Hubbard U or long-range dispersion forces."}, "values": {"volume_Å3_per_atom": 9.53, "density_g_per_cm3": 7.44, "formation_energy_eV_per_atom": 0.159, "band_gap_eV": 0.0, "magnetic_order": "ferromagnetic", "net_spin_moment_μB_per_formula_unit": 12.31, "largest_atomic_spin_moment_μB": 1.9}, "structure": {"cell": {"a": 4.618, "b": 6.953, "c": 11.871}, "sites": [["Fe", "4c", 0.0941, 0.25, 0.1273], ["Fe", "4c", 0.2827, 0.25, 0.9111], ["Fe", "4c", 0.3105, 0.25, 0.6956], ["Fe", "8d", 0.0693, 0.0629, 0.3068], ["Fe", "8d", 0.2463, 0.5689, 0.0127], ["C", "4c", 0.4732, 0.25, 0.0633], ["C", "8d", 0.0399, 0.023, 0.8554]], "relaxed_in": "BLYP", "starting_structure": "a calculated one from the Materials Project", "before_relaxation": {"space_group": "Pnma", "cell": {"a": 4.517, "b": 6.857, "c": 11.762}, "sites": [["Fe", "4c", 0.077, 0.25, 0.1279], ["Fe", "4c", 0.2754, 0.25, 0.9123], ["Fe", "4c", 0.3022, 0.25, 0.6994], ["Fe", "8d", 0.058, 0.0637, 0.309], ["Fe", "8d", 0.2476, 0.5663, 0.0162], ["C", "4c", 0.4674, 0.25, 0.0613], ["C", "8d", 0.0436, 0.0261, 0.8521]]}}, "notes_on_the_results": {"notes": ["Relaxed Fe₇C₃: space group Pnma, 40 atoms in the primitive cell, 9.53 Å³ per atom, 7.44 g/cm³", "Neighbours: Fe1 has 3 C (1 at 1.91 and 2 at 2.01 Å) and 11 Fe at 2.50 to 2.86 Å. Fe2 has 3 C (1 at 2.01 and 2 at 2.05 Å) and 12 Fe at 2.52 to 2.89 Å. Fe3 has 2 C at 2.00 Å (105° apart) and 11 Fe at 2.52 to 2.80 Å. Fe4 has 3 C (1 at 1.99, 1 at 2.07 and 1 at 2.08 Å) and 11 Fe at 2.50 to 2.86 Å. Fe5 has 4 C (3 at 2.02 to 2.19 and 1 at 2.53 Å) and 11 Fe at 2.49 to 2.89 Å. C1 has 8 Fe (6 at 1.91 to 2.07 and 2 at 2.53 Å). C2 has 7 Fe at 1.99 to 2.19 Å.", "Formation energy: 0.159 eV per atom, from ferromagnetic bcc Fe (space group Im-3m) and graphite (space group P6_3/mmc).", "Magnetism: ferromagnetic, with a net moment of 12.31 μB per formula unit (μ₀M = 1.506 T). The moments within atomic spheres, whose radii are about 0.4 of each atom's shortest bond and so grow with it, are Fe1 1.36, Fe2 1.81, Fe3 1.74, Fe4 1.72, Fe5 1.90, C1 −0.11, C2 −0.13 μB.", "This is the lowest state found from 44 collinear starts. On the structure relaxed from parallel spins, rougher runs with fewer k-points give the states these energies in meV per Fe, by the share of pairs that are opposed: parallel, 0; none of Fe5–Fe5 at 2.49 Å, all of Fe1–Fe4 at 2.50 Å and none of Fe2–Fe3 at 2.52 Å, +46; none of Fe5–Fe5 at 2.49 Å, all of Fe1–Fe4 at 2.50 Å and all of Fe2–Fe3 at 2.52 Å, +55; all of Fe5–Fe5 at 2.49 Å, none of Fe1–Fe4 at 2.50 Å and none of Fe2–Fe3 at 2.52 Å, +58. With each relaxed and with the full k-points, the best other state lies 39 meV per Fe higher. The list leaves out further states, from +67 up.", "Band gap (BLYP): none, so it is a metal. The density of states at the Fermi level, averaged over about 0.1 eV, is 0.72 per eV per atom. Its spin polarisation is 43%, in favour of the minority spin."]}, "run_times": {"this_calculation": ["The learned potential PET-OMat, first guess at the structure, which DFT may not use (40 atoms): 9 s on 4 vCPUs (AMD EPYC).", "BLYP single point (40 atoms, 30 k-points, spin-polarised): 44 s on 4 vCPUs (AMD EPYC).", "BLYP single point, 21 runs: from 11 s (40 atoms, 108 k-points, light settings) to 2.7 min (80 atoms, 144 k-points, spin-polarised) on 16 vCPUs, summing to 18 min.", "BLYP relaxation, 2 runs (40 atoms, spin-polarised): 78 s (96 k-points, 6 steps) and 1.8 min (126 k-points, 8 steps) on 16 vCPUs (AMD EPYC).", "BLYP single point, 24 runs (spin-polarised, light settings): from 1.8 min (40 atoms, 108 k-points) to 35 min (80 atoms, 48 k-points) on 32 vCPUs, summing to 3.7 h.", "BLYP single point, 4 runs (40 atoms, 108 k-points, spin-polarised, light settings): 93 s to 3.4 min each on 16 vCPUs, summing to 9.2 min.", "BLYP single point, with its SCF unconverged, 15 runs (spin-polarised, light settings): from 3.0 min (40 atoms, 108 k-points) to 20 min (80 atoms, 48 k-points) on 16 vCPUs (AMD EPYC), summing to 80 min.", "BLYP relaxation, with its SCF unconverged (80 atoms, 48 k-points, spin-polarised): 36 min on 16 vCPUs (AMD EPYC).", "BLYP relaxation (80 atoms, 48 k-points, spin-polarised, 13 steps): 10 h on 32 vCPUs (AMD EPYC).", "BLYP single point with band energies (40 atoms, 240 k-points, bands at 138 k-points, spin-polarised): 2.4 min on 16 vCPUs (AMD EPYC).", "Together these used 485 vCPU-hours."]}}